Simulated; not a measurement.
{"formula": "Ca3YMn4O12", "space_group": "Pm", "property": "relaxed structure and formation energy", "method": {"name": "r²SCAN+U (U = 1.7 eV on Mn)", "program": "dft", "known_error": "On oxides and halides with a U in our tests, it missed measured formation enthalpies by 0.03 eV per atom and volumes by 1% on average. Its competing phases and elements may have used any of our builds. Put on one zero, their energies agreed within 0.13 meV per atom in nine of ten, but about one magnetic run in fifty ended in another state."}, "notes": ["A learned potential took the relaxation's first steps, and DFT finished it. No distortion of lower symmetry was looked for, except any that an order of spins or orbitals brings, so the crystal may be unstable against one.", "The hull is built from a list of measured and predicted phases of these elements, in the same method. Most of those were relaxed by a learned potential and then loosely by DFT, which in a few left the potential's cell as it was.", "The energies of the metals with a U, and of O₂, F₂ and Cl₂, each have a shift that is fitted to measured formation enthalpies.", "The states at the Fermi level are averaged over about 0.1 eV.", "A label such as Ca1 counts that element's sites, in the structure's order.", "The formation energy is relative to fcc Ca, hcp Y (ferromagnetic in r²SCAN, unlike the real metal; the moments lower that metal by about 40 meV per Y atom), Mn's fitted energy and O₂'s fitted energy.", "Our list of phases has no other structure of this formula, so none was compared.", "r²SCAN+U can choose the wrong magnetic order, or give one to a crystal that really has none."], "caution": "Some of these results are doubtful; see the notes after them.", "structure": {"cell": {"a": 5.276, "b": 7.471, "c": 5.371, "beta": 90.36}, "sites": [["Ca", "1a", 0, 0, 0], ["Ca", "1a", 0.4805, 0, 0.4981], ["Ca", "1b", 0.501, 0.5, 0.5889], ["Y", "1b", 0.9812, 0.5, 0.0982], ["Mn", "2c", 0.4899, 0.2484, 0.0427], ["Mn", "2c", 0.9927, 0.2483, 0.5466], ["O", "1a", 0.5666, 0, 0.0642], ["O", "1a", 0.9131, 0, 0.5614], ["O", "1b", 0.0677, 0.5, 0.5233], ["O", "1b", 0.4059, 0.5, 0.0256], ["O", "2c", 0.1958, 0.2169, 0.2493], ["O", "2c", 0.2854, 0.2105, 0.7513], ["O", "2c", 0.7065, 0.2967, 0.3272], ["O", "2c", 0.7869, 0.2945, 0.8378]], "relaxed_in": "r²SCAN+U (U = 1.7 eV on Mn)", "before_relaxation": {"source": "a guess, made by putting other elements into another crystal's structure, and relaxing or resizing it with learned potentials", "space_group": "Pm", "cell": {"a": 5.258, "b": 7.461, "c": 5.359, "beta": 90.18}, "sites": [["Ca", "1a", 0, 0, 0], ["Ca", "1a", 0.4811, 0, 0.4971], ["Ca", "1b", 0.5003, 0.5, 0.5843], ["Y", "1b", 0.9815, 0.5, 0.0938], ["Mn", "2c", 0.4902, 0.2484, 0.0398], ["Mn", "2c", 0.9928, 0.2484, 0.5438], ["O", "1a", 0.563, 0, 0.0595], ["O", "1a", 0.9174, 0, 0.5573], ["O", "1b", 0.064, 0.5, 0.5214], ["O", "1b", 0.4086, 0.5, 0.0241], ["O", "2c", 0.1979, 0.2187, 0.2483], ["O", "2c", 0.2841, 0.2126, 0.7502], ["O", "2c", 0.708, 0.2945, 0.3228], ["O", "2c", 0.786, 0.2932, 0.8338]]}}, "values": {"formation_energy_eV_per_atom": -2.683, "energy_above_hull_meV_per_atom": 2, "band_gap_eV": 0.0, "states_at_fermi_level_per_eV_per_atom": 0.11, "unenhanced_sommerfeld_coefficient_mJ_per_K2_per_mol_of_atoms": 0.27, "density_g_per_cm3": 4.87, "volume_Å3_per_atom": 10.59, "magnetic_order": "ferromagnetic", "kind_of_order_is_decided_in_this_method": true, "net_moment_μB_per_formula_unit": 13.0, "dimensions_of_bonding": 3, "is_polar": true, "nearest_neighbours_Å": {"Mn–O": 1.9, "Y–O": 2.28, "Ca–O": 2.31}, "neighbours": {"Ca1": "10 O (8 at 2.31 to 2.62 and 2 at 3.01 to 3.05 Å) and 2 Mn at 3.06 Å [2 more O at 3.23 Å]", "Ca2": "8 O at 2.31 to 2.68 Å [2 more O at 3.01 to 3.07 Å]", "Ca3": "8 O at 2.31 to 2.60 Å [2 more O at 3.01 to 3.06 Å]", "Y": "8 O at 2.28 to 2.53 Å [2 more O at 3.06 to 3.12 Å]", "Mn1 and Mn2": "6 O at 1.90 to 1.95 Å [MnO₆ octahedron]", "O1": "2 Mn at 1.90 Å (154° apart) and 2 Ca at 2.31 and 2.38 Å", "O2": "2 Mn at 1.90 Å (154° apart) and 4 Ca (2 at 2.31 to 2.40 and 2 at 3.01 to 3.05 Å)", "O3 and O4": "2 Mn at 1.93 Å (153 to 155° apart), 1 Ca at 2.31 to 2.40 Å and 1 Y at 2.28 to 2.33 Å", "O5 and O8": "2 Mn at 1.93 to 1.95 Å (151 to 155° apart), 2 Ca at 2.34 to 2.62 Å and 1 Y at 2.31 to 2.53 Å", "O6": "2 Mn at 1.91 and 1.92 Å (154° apart) and 3 Ca (1 at 2.32, 1 at 2.56 and 1 at 2.60 Å)", "O7": "2 Mn at 1.94 Å (154° apart), 2 Ca at 2.34 and 2.68 Å and 1 Y at 2.44 Å"}, "shortest_distances_of_other_pairs_Å": {"Y–Mn": 3.06, "Ca–Y": 3.67, "Ca–Ca": 3.67, "Mn–Mn": 3.71}, "lowest_mixture_of_other_formulas": [{"formula": "Ca2YMn3O9", "space_group": "Pnma", "share_of_atoms": 0.75, "formation_energy_eV_per_atom": -2.729, "structure_is_from": "the Materials Project"}, {"formula": "Ca2Mn3O8", "space_group": "C2/m", "share_of_atoms": 0.163, "formation_energy_eV_per_atom": -2.432, "structure_is_from": "the Materials Project"}, {"formula": "Ca2MnO4", "space_group": "I4_1/acd", "share_of_atoms": 0.087, "formation_energy_eV_per_atom": -2.784, "structure_is_from": "the Materials Project"}], "energy_above_that_mixture_meV_per_atom": 2}, "notes_on_the_results": {"notes": ["Through its 10 O, Ca1 shares faces with 1 Ca and 4 Mn, edges with 2 Ca, 2 Y and 4 Mn, and corners with 9 Ca. Through its 8 O, Ca2 shares faces with 1 Ca and 2 Mn, edges with 4 Ca and 4 Mn, and corners with 1 Ca, 4 Y and 2 Mn. Through its 8 O, Ca3 shares faces with 2 Mn, edges with 2 Ca, 2 Y and 4 Mn, and corners with 4 Ca, 2 Y and 2 Mn. Through its 8 O, Y shares faces with 2 Mn, edges with 4 Ca and 4 Mn, and corners with 6 Ca and 2 Mn. Through its 6 O, Mn1 shares faces with 3 Ca, edges with 1 Ca and 2 Y, and corners with 2 Ca and 6 Mn (Mn–O–Mn 151 to 155°). Through its 6 O, Mn2 shares faces with 1 Ca and 1 Y, edges with 5 Ca, and corners with 1 Y and 6 Mn (Mn–O–Mn 151 to 155°).", "The relaxed crystal is itself among the listed phases, one built by analogy with a form of Ca₃TbMn₄O₁₂.", "Occupations of the d shells' natural orbitals, out of 1 for each spin, with U = 1.7 eV on Mn: Mn1, majority 1.00, 0.99 × 2, 0.59, 0.55 and minority 0.27, 0.26, 0.12 × 2, 0.11; Mn2, majority 0.99 × 3, 0.59, 0.55 and minority 0.27, 0.26, 0.13, 0.12, 0.11.", "The electrons with a U may settle in several states, and this is the lowest that a search found in this cell.", "Its Fermi level lies about 0.6 eV above a gap of about 0.8 eV, with 1 electron between them for every 20 atoms.", "The crystal comes out as a metal with its U, which suits insulators: a U favours moments, and an order of charges or orbitals that would open a gap can be missed."]}, "run_times": {"relaxation_and_ground_state": ["The learned potential PET-OMat, first guess at the structure, which DFT may not use (20 atoms): 12 s on 4 vCPUs (AMD EPYC).", "r²SCAN+U single point, 12 runs (20 atoms, spin-polarised): from 13 s (24 k-points, light settings) to 53 s (54 k-points) on 4 vCPUs (AMD EPYC), summing to 6.7 min.", "r²SCAN+U single point, 42 runs: from 20 s (20 atoms, 144 k-points, spin-polarised, light settings) to 5.1 min (40 atoms, 200 k-points, spin-polarised) on 16 vCPUs (AMD EPYC), summing to 44 min.", "r²SCAN+U search for the lowest filling of the orbitals, 2 runs (20 atoms, 12 k-points, spin-polarised, light settings): 24 to 64 s each on 4 vCPUs (AMD EPYC).", "r²SCAN+U relaxation, 10 runs (spin-polarised): from 44 s (20 atoms, 200 k-points, 5 steps) to 4.9 min (20 atoms, 400 k-points, 9 steps) on 16 vCPUs (AMD EPYC), summing to 24 min.", "r²SCAN+U single point with band energies, 2 runs (20 atoms, 400 k-points, spin-polarised): 79 s (bands at 49 k-points) and 2.0 min (bands at 320 k-points) on 16 vCPUs (AMD EPYC).", "Together these used 20 vCPU-hours."]}}